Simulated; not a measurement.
{"formula": "Ni(NH3)4(SCN)2", "space_group": "C2/m", "property": "magnetic ordering temperature, exchange couplings and magnons", "method": {"name": "r²SCAN+rVV10 fit to collinear orders' energies, with a classical Monte Carlo", "program": "The DFT code and UppASD 6.0.2", "known_error": "On insulators in our tests, it came within a quarter of the measured ordering temperature for 8 of 17, and was mostly too high."}, "notes": ["These values belong to the calculated collinear order, which may well not be the real one, and another order would have others.", "The couplings are from the energies of collinear orders, with the relaxed crystal held. 10 runs were made, in cells of up to 46 atoms. The k-meshes have 18 to 24 points.", "The Curie–Weiss temperature is much rougher than an ordering temperature, and can have the wrong sign where couplings compete.", "With the same couplings, quantum spins S would have mean-field and Curie–Weiss temperatures (S + 1)/S times as large as these classical ones.", "For Cr, Mn, Fe and Ni, r²SCAN's couplings are about 1.2 to 2.2 times too strong (judging by Alaei et al., arXiv:2504.15764). Classical spins order too low, which partly hides that in the temperature.", "The remaining notes are on the crystal's structure and ground state.", "Without a U, the gap in r²SCAN+rVV10 of a compound with moments on an open d shell can be several times too narrow.", "r²SCAN+rVV10 can choose the wrong magnetic order, or give one to a crystal that really has none."], "caution": "Some of these results are doubtful; see the notes after them.", "values": {"curie_temperature_K": null}, "structure": {"cell": {"a": 11.022, "b": 7.87, "c": 5.663, "beta": 102.15}, "sites": [["Ni", "2a", 0, 0, 0], ["C", "4i", 0.2361, 0, 0.4422], ["N", "4i", 0.1466, 0, 0.288], ["N", "8j", 0.09, 0.1952, 0.8451], ["H", "8j", 0.0304, 0.2627, 0.7175], ["H", "8j", 0.1276, 0.279, 0.9776], ["H", "8j", 0.1606, 0.155, 0.7685], ["S", "4i", 0.3577, 0, 0.6645]], "relaxed_in": "r²SCAN+rVV10", "starting_structure": "a measured one from the Crystallography Open Database"}, "ground_state": {"method": "r²SCAN+rVV10", "program": "dft", "energy_above_hull_meV_per_atom": 48, "magnetic_order": "ferromagnetic", "kind_of_order_is_decided_in_this_method": false}, "notes_on_the_results": {"notes": ["The fit is too poor for any of the figures below to be given as a value. Such a misfit comes from couplings of more than two spins, from orbitals that are filled differently in different orders, or from longer couplings than could be fitted.", "They are fitted to E = −Σ J e·e over pairs of unit vectors, so a positive J favours parallel spins. There are 4 couplings, out to 8.0 Å, which take in those of longer bonds. Of the couplings, 1 is too small to tell from none, and taken as none. The fit misses the energies by 0.01 meV per spin, where those energies span 0.13 meV per spin. The spins are Ni 2.0 μB, by the orders' net moments.", "The chief couplings in meV, each with the first atom's number of such neighbours: Ni–Ni +0.01 (4 at 6.77 Å), −0.02 (2 at 7.87 Å), +0.02 (4 at 8.05 Å).", "All of one atom's couplings add up to: Ni +0.07 meV.", "Cooled in UppASD, the model ends in a spiral with a period of about 31 Å, under 0.01 meV per spin below this order. That gain is 7.6% of the cooled state's energy. In that state the Ni–Ni pairs at 7.87 Å that are parallel in this order have a mean cosine of 0.00, and the Ni–Ni pairs at 8.05 Å that are parallel in this order have a mean cosine of +0.71. The gain is under twice what the fit misses its own energies by, so it doesn't show which state is really lower.", "In a classical Monte Carlo (UppASD) the cooled state orders at 0.17 K, against 0.30 K in mean field. That state isn't the collinear order that was calculated. The Curie–Weiss temperature is +0.28 K for these classical spins.", "The remaining notes are on the crystal's structure and ground state.", "The magnetic order is undecided, since the lowest states are too close to rank with confidence.", "The gap depends on the order: in r²SCAN+rVV10 and on the same k-points, another state, with opposed spins and no net moment, has a gap that is 0.07 eV wider."]}, "run_times": {"this_property": ["r²SCAN+rVV10 single point, 10 runs (46 atoms, spin-polarised): from 7 s to 24 s (both of those: 24 k-points) on 16 vCPUs, summing to 1.8 min.", "UppASD, classical Heisenberg Monte Carlo temperature scan with the model's ground state (1 spin and 5 couplings per cell, supercells of some thousands of spins): 27 s on 16 vCPUs (AMD EPYC).", "Together these used 35 vCPU-minutes."]}}